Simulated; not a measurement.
{"formula": "Bi2Mg4O9", "space_group": "P-3c1", "property": "point defect", "of": {"defect": "interstitial Bi"}, "method": {"name": "DD-RSH-CAM supercell at one k-point, with the atoms held where r²SCAN left them after a search in PBEsol, and corrected for its size", "program": "VASP 6.6.1, with our DFT code for the band gap and the permittivities, and pydefect 0.10.1 for the correction", "known_error": "This sort of defect wasn't checked systematically, but donors' levels deeper than 0.1 eV were 0.4 eV from measured ones on average, and anion vacancies' 0.2 eV."}, "notes": ["Charges from +5 to +1 were calculated, in a supercell of 120 atoms whose images lie 10.6 Å apart. There, at one mean-value k-point, away from Γ, VASP relaxed 20 defect structures with PBEsol, and then, with r²SCAN, the best at each charge that the defect held. A relaxation stops, often at its first step in the second functional, once it is predicted to gain under 4 meV more in the first or 8 meV in the second, and that gain is counted. One that runs out of steps may have up to 50 meV left. The size correction (after Kumagai and Oba) uses a static permittivity of 9.8 to 13.7 by axis.", "The remaining notes are on the crystal's structure and ground state.", "The gap in r²SCAN is typically 20 to 30% too narrow, by our tests."], "caution": "Some of these results are doubtful; see the notes after them.", "values": {"host_band_gap_eV": 4.0, "stable_charges": [5, 4, 3, 2, 1, 0], "further_charges_may_be_stable": true, "transition_levels": [{"charges": "+5/+4", "above_valence_band_eV": 0.07, "below_conduction_band_eV": 3.93}, {"charges": "+4/+3", "above_valence_band_eV": 1.39, "below_conduction_band_eV": 2.61}, {"charges": "+3/+2", "above_valence_band_eV": 2.5, "below_conduction_band_eV": 1.51}, {"charges": "+2/+1", "above_valence_band_eV": 3.34, "below_conduction_band_eV": 0.66}, {"charges": "+1/0", "above_valence_band_eV": 3.96, "below_conduction_band_eV": 0.04, "kind": "shallow donor"}]}, "structure": {"cell": {"a": 5.287, "c": 14.23}, "sites": [["Bi", "4c", 0, 0, 0.1406], ["Mg", "4d", "1/3", "2/3", 0.0166], ["Mg", "4d", "1/3", "2/3", 0.3124], ["O", "6f", 0.2966, 0, 0.25], ["O", "12g", 0.0298, 0.3704, 0.9163]], "relaxed_in": "r²SCAN", "starting_structure": "a calculated one from the Alexandria database"}, "ground_state": {"method": "r²SCAN", "program": "our DFT code", "energy_above_hull_meV_per_atom": 0, "magnetic_order": "none"}, "notes_on_the_results": {"notes": ["VASP then ran DD-RSH-CAM on five of the defect's structures and on the perfect cell, with the atoms held. Those are the states that were stable in r²SCAN or might become so, and the hybrid hasn't tested any other charge. The valence-band top is the perfect cell's highest level, moved by r²SCAN's step from its k-point to the true top, and the gap of 4.0 eV is DD-RSH-CAM's by our DFT code. These values leave out spin–orbit coupling, which widens the ground state's gap by 0.04 eV. DD-RSH-CAM's share of exact exchange falls from 100% at short range to 23% at long range, which is the inverse of the crystal's electronic permittivity, and is half way between at 0.4 Å.", "As the Fermi level rises through the gap, the defect's charge goes from +5 to +4, then +3, then +2, then +1, then 0. (+5/+4) lies 0.07 eV above the valence-band top and 3.93 eV below the conduction-band bottom. (+4/+3) lies 1.39 eV above the valence-band top and 2.61 eV below the conduction-band bottom. (+3/+2) lies 2.50 eV above the valence-band top and 1.51 eV below the conduction-band bottom. (+2/+1) lies 3.34 eV above the valence-band top and 0.66 eV below the conduction-band bottom. (+1/0) is shallow: no supercell had that charge, and a hydrogen-like model with a calculated band mass of 0.33 free-electron masses binds it by roughly 0.038 eV. No negative state was found to be stable in the gap.", "Counting from the valence-band top, the study from r²SCAN's energies, in HSE06's gap of 2.8 eV, has (+4/+3) at 0.80 eV; (+3/+2) at 1.77 eV; (+2/+1) at 2.38 eV; (+1/0) shallow, about 0.038 eV from the conduction-band bottom by a hydrogen-like model. That puts (+4/+3) 2.04 eV, (+3/+2) 1.07 eV and (+2/+1) 0.47 eV below HSE06's conduction-band bottom.", "At a charge of +3, it has 6 O at 2.20 to 2.48 Å, and one Mg atom has moved 3.1 Å away from it. At a charge of +2, with one unpaired electron and 74% of the atoms' spin on three O, it has 6 O at 2.22 to 2.47 Å, and one Mg atom has moved 3.1 Å away from it. At a charge of +4, with one unpaired electron and 56% of the atoms' spin on three O, it has 6 O at 2.15 to 2.36 Å, and one Mg atom has moved 3.1 Å away from it. At a charge of +1, it has 6 O at 2.18 to 2.55 Å, and one Mg atom has moved 3.1 Å away from it. At a charge of +5, it has 6 O at 2.06 to 2.27 Å, and one Mg atom has moved 3.1 Å away from it.", "At a charge of +5, DD-RSH-CAM leaves a force of 1.4 eV/Å, net of any in the perfect cell, on an atom, so that state might gain up to some tenths of an eV by relaxing.", "No run was made at a charge of 0, so a deeper state there isn't ruled out. No run was made at a negative charge, since the search stops where PBEsol shows no level of the defect's own for more electrons, so such a state isn't ruled out. That near the valence-band top, and at so high a charge, (+5/+4) may not lie in the gap at all, given the error of the correction for the cell's size. At a charge of +5 the correction for the cell's size is 5.2 eV. It takes the charge as a point, and hasn't been tested here at so high a charge, so what rests on that state is less sure than usual. No search was made for a distortion that traps its electron on the host's atoms, and one so light is taken to stay free.", "Each charge's spin was chosen at a k-point that splits degenerate levels, and in PBEsol unless another came close there, so a higher one may be the true one. Only its likeliest places were calculated, so a lower one may have been missed. At a charge of +3, +2, +4, +1 and +5 it has pushed one Mg so far that it may have taken that atom's site, and left that atom as the interstitial. The two may then cost less apart. Only the nearest neighbours are listed, so longer bonds may be left out.", "A shallow level's depth isn't the hybrid's own, since the model takes its mass and permittivity from the study in r²SCAN. In the study in r²SCAN, the last hole at a charge of +5 is bound hardly more deeply, if at all, than one that traps itself in the perfect crystal, which gains 0.44 eV with its self-interaction avoided. So it may belong or pass to the host, and that charge may not be stable. In our tests on nine oxides of Zn, Cd or main-group metals, DD-RSH-CAM's gap was always wider than the measured one, by 0.7 eV on average. So this gap may be too wide, and levels may lie nearer one edge or both than is given."]}, "run_times": {"this_property": ["Our DFT code, r²SCAN DFPT permittivity and Born charges with their ground state (30 atoms, 50 k-points, further k-points of its own for the field's response): 38 s on 16 vCPUs (AMD EPYC).", "Our DFT code, RPA@r²SCAN dielectric matrix at one q-point with its ground state (30 atoms, 4 k-points, 1,437 empty bands, 150 eV screening cutoff): 47 s on 16 vCPUs (AMD EPYC).", "Our DFT code, DD-RSH-CAM single point (30 atoms, 36 k-points): 70 s on 16 vCPUs (AMD EPYC).", "Our DFT code, DD-RSH-CAM's screened stand-in single point with band energies (30 atoms, 36 k-points, bands at 1 k-point): 75 s on 16 vCPUs (AMD EPYC).", "Our DFT code, HSE06 single point with band energies (30 atoms, 36 k-points, bands at 1 k-point): 78 s on 16 vCPUs (AMD EPYC).", "Our DFT code, r²SCAN single point with band energies (30 atoms, 72 k-points, bands at 4 k-points): 20 s on 4 vCPUs (AMD EPYC).", "Our DFT code, r²SCAN DFPT Γ-point phonons, permittivity and Born charges with their ground state (30 atoms, 50 k-points, further k-points of its own for the field's response): 2.0 min on 16 vCPUs (AMD EPYC).", "pydefect, finite-size charge corrections, 30 runs: 2 to 4 s each on 4 vCPUs, summing to 83 s.", "Its runs, timed or not, include those on the perfect crystal, and the semilocal search for the defect's structures."]}}